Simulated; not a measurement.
{"formula": "Cs2KCu2Cl6", "space_group": "C2/m", "property": "plasma frequency and Fermi velocity", "method": {"name": "r²SCAN+U+rVV10 (U = 3 eV on Cu)", "program": "The DFT code and BoltzTraP2 26.3.1", "known_error": "In our tests on 28 metals, its plasma frequencies missed the measured ones by 13% in the median and were mostly too high, most of all in the magnets Fe and FeSn, at 1.7 and 2.6 times the measured."}, "notes": ["BoltzTraP2 interpolated the bands from 466 irreducible k-points. The sums over the Fermi surface are at 300 K, without spin–orbit coupling. The plasma frequency is Drude's, unscreened. All electrons are taken to have one mean free path λ, which isn't calculated. Correlations that make electrons heavier are left out.", "These figures depend on the U, and this method can leave a real Mott insulator metallic.", "These are the figures of the magnetic order that is given, and can change much with that order.", "The remaining notes are on the crystal's structure and ground state.", "r²SCAN+U+rVV10 can choose the wrong magnetic order, or give one to a crystal that really has none."], "caution": "Some of these results are doubtful; see the notes after them.", "structure": {"cell": {"a": 13.094, "b": 7.21, "c": 8.141, "beta": 117.12}, "sites": [["Cs", "4i", 0.2197, 0, 0.7121], ["K", "2a", 0, 0, 0], ["Cu", "4i", 0.4469, 0, 0.2977], ["Cl", "4i", 0.2596, 0, 0.1755], ["Cl", "8j", 0.0524, 0.2547, 0.3233]], "relaxed_in": "r²SCAN+U+rVV10 (U = 3 eV on Cu)", "starting_structure": "a calculated one from the Alexandria database"}, "values": {"plasma_frequency_eV": 0.8, "rms_fermi_velocity_1e5_m_per_s": 1.17, "resistivity_times_mean_free_path_1e-16_ohm_m2": 94.6, "lowest_plasma_frequency_eV": 0.09, "highest_plasma_frequency_eV": 1.36, "resistivity_times_mean_free_path_along_best_axis_1e-16_ohm_m2": 32.5, "resistivity_times_mean_free_path_along_worst_axis_1e-16_ohm_m2": null, "spin_polarisation_of_current_percent": -100}, "ground_state": {"method": "r²SCAN+U+rVV10", "program": "dft", "energy_above_hull_meV_per_atom": 64, "magnetic_order": "ferromagnetic", "kind_of_order_is_decided_in_this_method": false}, "notes_on_the_results": {"notes": ["The plasma frequency is 1.36 eV along b, 0.19 at 7° from a and 0.09 at 7° from the normal to the ab plane, with a root mean square of 0.80.", "The resistivity times λ is 32.5 × 10⁻¹⁶ Ω m² along b, 1300 at 10° from a and 5100 at 10° from the normal to the ab plane, with a harmonic mean of 94.6. A product of over 999 isn't given as a value, since it is only rough, and the k-mesh's noise can make it far too low.", "The mean plasma frequency is 0.00 eV for the majority spin and 0.80 eV for the minority spin, which add in squares. In these sums the two spins have 0.00 and 0.55 states per eV and atom. With one relaxation time, the current's spin polarisation is 100%, in favour of the minority spin.", "A plasma frequency under 0.2 eV may be mostly the k-mesh's noise.", "Its free electrons move almost only along one direction. Such a metal often opens a gap by a Peierls distortion, which needs a larger cell or less symmetry than the relaxation allows.", "The remaining notes are on the crystal's structure and ground state.", "The magnetic order is undecided, since the lowest states are too close to rank with confidence.", "The ground state's Fermi level lies about 0.2 eV above a gap of about 0.7 eV, with 1 electron between them for every 11 atoms, and about 0.2 eV below a gap of about 3.5 eV, with 1 hole between them for every 11 atoms.", "The crystal comes out as a metal with its U, which suits insulators: a U favours moments, and an order of charges or orbitals that would open a gap can be missed."]}, "run_times": {"this_property": ["r²SCAN+U+rVV10 single point with band energies, 5 runs (11 atoms, 384 k-points, spin-polarised): from 31 s (bands at 72 k-points) to 2.0 min (bands at 466 k-points) on 16 vCPUs, summing to 5.5 min.", "BoltzTraP2, band interpolation and Boltzmann transport, 3 runs (11 atoms, 2 bands): from 2 s (185 irreducible k-points) to 3 s (466 irreducible k-points) on 4 vCPUs (Intel Xeon), summing to 8 s.", "Together these used 89 vCPU-minutes."]}}